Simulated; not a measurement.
{"defect": "a vacancy of N", "passivant": "S", "place": "1.5 Å into the Al₀.₂₅Ga₀.₇₅N from interface 1, the Ga face, (0001), of Al₀.₂₅Ga₀.₇₅N under Al₂O₃", "stack": "Al₂O₃ on Al₀.₂₅Ga₀.₇₅N(0001)", "series": ["the passivants of one N vacancy (at N122, a vacancy of N) in a stack of Al₂O₃ on Al₀.₂₅Ga₀.₇₅N(0001), by the passivant"], "model": "The clean cell has 285 atoms and is 11.5 × 11.5 Å in the plane. It repeats 13 Å of Al₀.₂₅Ga₀.₇₅N and 11 Å of amorphous Al₂O₃, with no vacuum. The cell is a periodic stack of 13 Å of Al₀.₂₅Ga₀.₇₅N(0001), at GaN's r²SCAN lattice in the plane, and 11 Å of amorphous Al₂O₃, of about 3.2 g/cm³. The alloy's Al atoms lie at random, while its band edges are those of an ordered crystal. The channel's two faces have 12 N–Al, 10 Ga–O, 4 Al–O, 3 N–H and 1 Ga–H bonds. The film has just enough oxygen to close every shell. The learned potentials NEP89 and PET-MAD melted the film and cooled it over about 110 ps, with restraints that kept the faces' chosen bonds, the layers and a small dipole, and hindered its crystallising. It was chosen from several such quenches for a clean gap and a weak field in the channel, in r²SCAN, as Al₂O₃ on GaN(0001), whose elements were then changed. r²SCAN made and undid 24 defects in it, to let it settle, and relaxed its atoms and its period. A real interface has many local structures, and this is only one model. The disorder of so small a cell leaves a built-in field of about 0.6 V/nm in the film, in HSE06, which shifts its levels with depth. The Al₂O₃ has partly ordered, following the crystal, with its O in five planes, so it is no true glass, though its band edges are taken as the glass's.", "method": "Plane-wave PAW DFT in our DFT code, with waves that fade out about a cutoff of 510 eV and end at 561, the one k-point (¼, ¼, ¼) and 0.01 eV of Gaussian smearing. The meta-GGA r²SCAN and the screened hybrid HSE06 each relaxed all the atoms, at a fixed lattice. The learned potential PET-MAD, which knows no charge, relaxed 86 starts of the bare defect and 50 with the passivant, and proposed their forms. Rough neutral single points, and then the relaxed states' orbitals, suggested which charges could be stable with the Fermi level between about -0.2 and 5.2 eV on HSE06's scale below. No charge past ±4 was tried, nor past ±2 in a cell that differs from the clean one only by an O atom or an added H. r²SCAN relaxed the likeliest forms, and any that were built by rule, with the charge +3, +2, +1, 0, −1, −2, −3 or −4 when bare and +1 or 0 with the passivant. In each charge that the bare defect or the passivated one held, it also relaxed any new form among the lowest two that another learned potential found from those forms and 32 or more distortions. For the bare and the passivated defect that search had two rounds, whose starts and forms are counted together, repeats included. The second had more and other distortions, and handed up to twice as many forms to r²SCAN. The search also started again from lower forms that other searches of this cell had reached. The bare defect's new moves were then tried in the passivated cell too. In the end, in the model of the images, one Gaussian and its dipole were replaced, unless that gave a lower energy, by three Gaussian charges of either sign, at the defect's centre and 4 Å above and below it, which add up to its own and are fitted to the far atoms' potential. The forms were then ranked again. HSE06 relaxed the lowest of them, and further starts. Each charge's lowest state was then solved again with a free spin and a search for lower electronic states. A charge counts only if it stays at the defect, and its periodic images are removed by this study's own solution of Komsa and Pasquarello's model for layered dielectrics. The single points are only of the charges that HSE06 holds. So small a cell can't show a shallow level. A layer's band edges are calculated apart, in the same functional on a k-mesh, and lined up by the potential at its inner atoms. They are the bulk material's, and lack a thin layer's confinement, though a monolayer's are those of the lone sheet. A crystal's have r²SCAN's shift from spin–orbit coupling, which nothing else has, and a glass's lie in the tails of its bands. No energy has vibrations or temperature.", "known_errors": "Against 10 measured activation energies of H₂'s reaction with dangling bonds and of the H's loss, with zero-point terms, HSE06 was 0.35 eV off on average (16% of their size). That missed our marks, but beat predicting no change between like cases. The others' mean misses were: HISS 0.36 eV (17%), r²SCAN 0.39 eV (18%). At the Si and Ge of a channel, its barriers counted from H₂ in the gas were on average 0.33 eV too low (21%), and its energies to free an H atom 0.48 eV too high (18%). Some of the measured barriers count from H₂ dissolved in the oxide, which could move that first error by 0.1 eV (6%) either way. Those are all in Si, SiGe, SiC or SiO₂, and no other material's, passivant's or step's energy was checked. r²SCAN's anharmonic X–H stretches were on average 2.6% from 12 measured ones, some of them on free surfaces. That failed our check, as it did no better between like cases than predicting no change. Against 10 measured levels of dangling bonds at Si and SiC under SiO₂, HSE06 was 0.58 eV off on average (28% of the gap). That failed our check, as it did no better between like cases than predicting no change. On Si its +1/0 levels were on average 0.31 eV too low (28%), and its 0/−1 levels 0.13 eV too high (12%). On SiC those of a C adatom over a second-layer C, which may not be the measured centre, were 2.01 eV too high (62%). On the hollow site, which was tried afterwards, its +1/0 level was 0.43 eV too low (13%), and its 0/−1 level 0.92 eV too high (28%). Against 46 measured levels of main-group defects in bulk crystals, placed in the middle of such stacks' channels, HSE06 gave a value for 43, and was 0.13 eV off on average (7% of the gap). That missed our marks, but beat predicting no change between like cases. Against 24 measured levels of transition metals placed likewise, HSE06 was 0.18 eV off on average (13% of the gap). That passed our check. Against 9 measured levels in insulators, which are less surely assigned, HSE06 gave a value for 7, and was 0.54 eV off on average (8% of the insulator's calculated gap), mostly too low. That missed our marks, but beat predicting no change between like cases. Against 36 measured valence offsets at insulators, HSE06 was 0.73 eV off on average (36% of their size), mostly too low. That missed our marks, but beat predicting no change between like cases. HSE06's isotropic hyperfine couplings were a median of 22% from 9 measured ones. That missed our marks, but beat predicting no change between like cases. This stack's HSE06 barrier for holes from Al₀.₂₅Ga₀.₇₅N into amorphous Al₂O₃, at its (0001) face, is 0.77 eV (77%) under the median of 2 laboratories' measurements. This stack's HSE06 barrier for electrons from Al₀.₂₅Ga₀.₇₅N into amorphous Al₂O₃, at its (0001) face, is 0.64 eV (30%) under one laboratory's measurement. A 4×4 k-mesh moved r²SCAN's formation energies of seven defects by up to 0.03 eV (about 1%) in a stack on Si that is 12 Å wide, and a Si vacancy's by 0.18 eV (about 5%) in one of 11 Å. The search for forms had one round unless the method says two, and it can miss a lower one, above all in a glass. After one round, a harder search put some charge over 0.1 eV lower in r²SCAN in 18 of 70 random defects, by 0.55 eV on average (19% of those formation energies) and up to 1.3. After two, a third round did so in 8 of 50 others, by 0.47 eV on average (23% of those formation energies) and up to 1.0. A state with fewer than two unpaired electrons had our DFT code's light search for lower electronic states, and its standard one lowered none of 180 such states. In 139 defects, VASP's r²SCAN levels on the same structures differed by 0.02 eV on average (0.8% of the first layer's HSE06 gap). In 73 cases drawn at random, a wider search from another seed found a passivated form over 0.1 eV lower in r²SCAN for 21, by up to 3.44 eV (74% of its binding energy). In 69 cases, VASP's r²SCAN binding energy on the same structures differed by 0.03 eV on average (0.5%).", "notes": ["At a level outside the gap of Al₀.₂₅Ga₀.₇₅N, one of the two charges would in time give its carrier to those bands. It stays at the defect here, since this thin cell's gap is wider or its own atoms hold it.", "Bare: In HSE06's charge +3, +2 and +1 a neighbouring O has moved into the vacant site and left its own, which makes another defect. So a level between such a charge and another joins two different defects.", "Bare: In HSE06 these atoms have left their sites in the clean stack, by up to 2.6 Å: in charge +3, O181. The energies and levels of such a charge include that rearrangement.", "With the passivant: In charge −1 it lies 0.1 Å into the Al₀.₂₅Ga₀.₇₅N from interface 1, the Ga face, (0001), of Al₀.₂₅Ga₀.₇₅N under Al₂O₃."], "conventions": "Edges, levels and orbitals count from each functional's own valence edge of Al₀.₂₅Ga₀.₇₅N, where that layer comes nearest to the bare defect. A built-in field makes that edge vary with depth, which moves any energy that changes the charge. A binding energy is what it takes to remove the passivant, and a reaction energy is negative where passivation gives energy off. A solid element has its r²SCAN structure, a dense k-mesh, and no spin unless it's Cr, Mn, Fe, Co or Ni. An energy at an edge or at mid-gap has the Fermi level there in Al₀.₂₅Ga₀.₇₅N, and each defect in its lowest held charge. Atoms keep their numbers in the clean stack, added ones follow those, and z runs across the layers. Each near atom is at its periodic image nearest the defect, so a bond may cross the cell's edge. An IAO charge is an atom's charge in our DFT code's intrinsic atomic orbitals.", "band_edges_eV": {"HSE06": {"Al₀.₂₅Ga₀.₇₅N": {"valence": 0.0, "conduction": 3.71}, "amorphous Al₂O₃": {"valence": -0.22, "conduction": 5.22}}, "HISS": {"Al₀.₂₅Ga₀.₇₅N": {"valence": 0.0, "conduction": 4.6}, "amorphous Al₂O₃": {"valence": -0.44, "conduction": 6.07}}, "TASK": {"Al₀.₂₅Ga₀.₇₅N": {"valence": 0.0, "conduction": 3.67}, "amorphous Al₂O₃": {"valence": -0.07, "conduction": 6.05}}, "r²SCAN": {"Al₀.₂₅Ga₀.₇₅N": {"valence": 0.0, "conduction": 2.89}, "amorphous Al₂O₃": {"valence": 0.03, "conduction": 4.41}}, "G₀W₀ from HSE06, in the bulk crystal, on HSE06's scale, with no like correction to the defect's levels": {"known_error": "G₀W₀'s edges aren't shown to be better than the hybrids'. It has no vertex terms or vibrations, its gap of Si is 1.41 eV, or 26% over the 1.12 measured at room temperature, and a start from r²SCAN made seven crystals' gaps 6 to 15% narrower.", "Al₀.₂₅Ga₀.₇₅N": {"valence": -0.83, "conduction": 3.65}}}, "binding_energy_eV": {"against a free S atom": {"with both in charge +1": {"HSE06": 4.54, "HISS": 4.81, "r²SCAN": 4.68}, "with both in charge −1": {"HSE06": 2.7, "HISS": 2.97}, "at the valence edge": {"HSE06": 0.29, "HISS": -0.43, "r²SCAN": 1.67}, "at mid-gap": {"HSE06": 4.0, "HISS": 4.16, "r²SCAN": 4.56}, "at the conduction edge": {"HSE06": 4.53, "HISS": 4.19, "r²SCAN": 4.68}}}, "reaction_energy_at_mid-gap_eV": {"exchanging atoms with orthorhombic S₈": {"HSE06": -1.16, "HISS": -1.47, "r²SCAN": -1.62}, "from H₂S, giving off H₂": {"HSE06": -0.73, "HISS": -0.97, "r²SCAN": -1.33}}, "effect on the gap of Al₀.₂₅Ga₀.₇₅N": {"bare, it has a deep level in the gap; with the passivant, it has the charge +1 across the gap, as a fixed charge or an ionised donor": ["HSE06", "HISS", "TASK", "r²SCAN"]}, "lowest_held_charges_as_the_Fermi_level_rises_through_that_gap": {"bare": {"HSE06": ["+3", "+1", "−1"], "HISS": ["+3", "+1", "−1"], "TASK": ["+3", "+1", "−1"], "r²SCAN": ["+3", "+1"]}, "passivated": {"HSE06": ["+1"], "HISS": ["+1"], "TASK": ["+1"], "r²SCAN": ["+1"]}}, "charge_transition_levels_eV": {"bare": {"+3/+2, which are never the lowest together in HSE06": {"HSE06": 2.79, "HISS": 3.3, "TASK": 2.34, "r²SCAN": 2.1}, "+3/+1": {"HSE06": 2.12, "HISS": 2.62, "TASK": 1.69, "r²SCAN": 1.5}, "+2/+1, which are never the lowest together in HSE06": {"HSE06": 1.45, "HISS": 1.95, "TASK": 1.03, "r²SCAN": 0.91}, "+1/0, which are never the lowest together in HSE06": {"HSE06": 4.08, "HISS": 4.69, "TASK": 3.75, "r²SCAN": 3.46}, "+1/−1": {"HSE06": 3.71, "HISS": 4.28, "TASK": 3.37, "r²SCAN": 3.12}, "0/−1, which are never the lowest together in HSE06": {"HSE06": 3.33, "HISS": 3.88, "TASK": 2.98, "r²SCAN": 2.78}, "−1/−2": {"HSE06": 4.32, "HISS": 4.9, "TASK": 4.03, "r²SCAN": 3.65}, "−2/−3": {"HSE06": 4.36, "HISS": 4.94, "TASK": 4.02, "r²SCAN": 3.78}}, "passivated": {"+1/−1": {"HSE06": 4.63, "HISS": 5.21, "TASK": 4.41}}}, "agreement_of_the_functionals": {"spread_of_the_binding_energy_at_mid-gap": "0.56 eV, or 14% of HSE06's binding energy", "all_give_the_reaction_with_the_elements_one_sign": true}, "bare_at_mid-gap_in_HSE06": [{"charge": "+3", "net_spin_moment_mu_B": 0, "atoms": [{"atom": "Al143", "bonds_angstrom": {"O158": 1.802, "N125": 1.873, "N129": 1.892, "O155": 1.925}, "bond_angles_degrees": [99.3, 107.4, 108.5, 109.1, 114.1, 117.5], "iao_charge": 1.2, "iao_charge_in_the_clean_stack": 1.15}, {"atom": "Ga140", "bonds_angstrom": {"N127": 1.9, "O152": 1.907, "N126": 1.917, "O155": 2.025}, "bond_angles_degrees": [93.1, 98.8, 107.1, 112.7, 112.9, 130.6], "iao_charge": 1.0, "iao_charge_in_the_clean_stack": 0.94}, {"atom": "Ga137", "bonds_angstrom": {"N121": 1.907, "N123": 1.91, "O181": 2.016, "O155": 2.025}, "bond_angles_degrees": [103.4, 105.1, 106.6, 107.0, 116.4, 118.9], "iao_charge": 0.99, "iao_charge_in_the_clean_stack": 0.92}, {"atom": "Ga107", "bonds_angstrom": {"N98": 1.906, "N95": 1.911, "N92": 1.914, "O155": 2.136}, "bond_angles_degrees": [102.2, 105.3, 107.4, 111.8, 113.4, 115.6], "iao_charge": 0.9, "iao_charge_in_the_clean_stack": 0.85}, {"atom": "O152", "bonds_angstrom": {"Al213": 1.813, "Al279": 1.854, "Ga140": 1.907}, "bond_angles_degrees": [93.5, 115.9, 147.7], "iao_charge": -0.84, "iao_charge_in_the_clean_stack": -0.83}, {"atom": "Al196", "bonds_angstrom": {"O153": 1.769, "O163": 1.791, "O234": 1.852, "O181": 1.863}, "bond_angles_degrees": [82.7, 96.2, 107.6, 109.5, 118.9, 137.9], "iao_charge": 1.39, "iao_charge_in_the_clean_stack": 1.34}, {"atom": "O155", "bonds_angstrom": {"Al143": 1.925, "Ga137": 2.025, "Ga140": 2.025, "Ga107": 2.136}, "bond_angles_degrees": [103.3, 107.2, 107.4, 109.9, 112.0, 116.1], "iao_charge": -0.73, "iao_charge_in_the_clean_stack": -0.85}, {"atom": "Al213", "bonds_angstrom": {"O212": 1.783, "O238": 1.789, "O181": 1.806, "O152": 1.813}, "bond_angles_degrees": [92.0, 107.4, 108.8, 110.8, 118.3, 119.3], "iao_charge": 1.33, "iao_charge_in_the_clean_stack": 1.33}], "distances_across_the_defect_angstrom": {"Ga140–Ga107": 3.26, "Ga140–Ga137": 3.26, "Al143–Ga140": 3.28, "Al143–Ga107": 3.33, "Ga137–Ga107": 3.35, "Al143–Ga137": 3.35}, "new_bonds_angstrom": {"Ga107–O155": 2.14, "Ga137–O155": 2.02, "Ga137–O181": 2.02, "Ga140–O152": 1.91, "Al143–O155": 1.93, "O152–Al279": 1.85, "O181–Al213": 1.81}, "broken_bonds_angstrom": {"Ga137–O152": 3.13, "O152–Al196": 4.64, "O155–Al213": 3.7, "O155–Al279": 4.58, "Al173–O263": 2.46, "O181–Al209": 4.66, "O181–Al252": 4.04, "Al182–O239": 2.9, "Al226–O260": 2.88}, "largest_move_of_a_host_atom_angstrom": {"within 5 Å": 2.94, "beyond": 0.69}, "included_correction_for_periodic_images_eV": 1.13}], "passivated_in_HSE06": [{"charge": "+1", "net_spin_moment_mu_B": 0, "atoms": [{"atom": "S286", "bonds_angstrom": {"Ga137": 2.252, "Al143": 2.255, "Ga140": 2.261, "Ga107": 2.304}, "bond_angles_degrees": [105.4, 106.5, 106.7, 110.8, 111.7, 115.1], "iao_charge": -0.16}], "new_bonds_angstrom": {"Ga107–S286": 2.3, "Ga137–S286": 2.25, "Ga140–S286": 2.26, "Al143–S286": 2.25}, "largest_move_of_a_host_atom_angstrom": {"within 5 Å": 0.38, "beyond": 0.12}, "included_correction_for_periodic_images_eV": 0.11, "near_atoms_angstrom": {"S286": [0.0, 0.0, 0.0], "Ga137": [-1.47, 1.57, 0.66], "Al143": [-0.43, -2.08, 0.74], "Ga140": [2.04, 0.72, 0.65], "Ga107": [0.04, 0.05, -2.3], "O155": [1.41, 1.17, 2.38], "O158": [-0.36, -1.7, 2.47], "N129": [0.94, -3.0, -0.14], "N125": [-2.11, -2.35, -0.01], "N121": [-3.1, 0.83, -0.01], "N126": [3.16, -0.68, -0.04], "N123": [-0.73, 3.16, -0.13], "N92": [-1.32, 1.37, -2.64], "N98": [-0.36, -1.77, -2.73], "N95": [1.83, 0.58, -2.71], "N127": [2.27, 2.42, -0.14], "O152": [-1.51, 1.63, 2.54]}}, {"charge": "−1", "net_spin_moment_mu_B": 0, "atoms": [{"atom": "S286", "bonds_angstrom": {"Al143": 2.197, "Ga137": 2.209, "Ga140": 2.234}, "bond_angles_degrees": [97.4, 106.2, 121.2], "iao_charge": -0.19}, {"atom": "Ga140", "bonds_angstrom": {"N127": 1.95, "N126": 1.957, "S286": 2.234, "Ga107": 2.45}, "bond_angles_degrees": [90.8, 106.7, 107.3, 111.4, 115.7, 121.4], "iao_charge": 0.52, "iao_charge_in_the_clean_stack": 0.94}, {"atom": "O155", "bonds_angstrom": {"Al279": 1.684, "Al213": 1.725}, "bond_angles_degrees": [112.4], "iao_charge": -0.99, "iao_charge_in_the_clean_stack": -0.85}, {"atom": "O238", "bonds_angstrom": {"Al283": 1.765, "Al213": 1.952, "Al214": 2.012}, "bond_angles_degrees": [117.2, 118.9, 123.7], "iao_charge": -0.86, "iao_charge_in_the_clean_stack": -0.88}, {"atom": "Al279", "bonds_angstrom": {"O155": 1.684, "O180": 1.815, "O160": 1.816, "O156": 1.836}, "bond_angles_degrees": [89.4, 95.3, 104.6, 106.2, 114.1, 147.2], "iao_charge": 1.33, "iao_charge_in_the_clean_stack": 1.33}], "new_bonds_angstrom": {"Ga107–Ga140": 2.45, "Ga137–S286": 2.21, "Ga140–S286": 2.23, "Al143–S286": 2.2, "Al214–O238": 2.01}, "broken_bonds_angstrom": {"Ga140–O155": 2.91, "O238–Al279": 2.39}, "largest_move_of_a_host_atom_angstrom": {"within 5 Å": 0.71, "beyond": 0.3}, "localised_orbitals": [{"eV": 0.37, "spin": "both", "filling": 1.0, "share_on_the_near_atoms": 0.82, "largest_shares": {"O155": 0.32, "S286": 0.3, "N125": 0.05}}, {"eV": 2.31, "spin": "both", "filling": 1.0, "share_on_the_near_atoms": 0.66, "largest_shares": {"Ga107": 0.24, "S286": 0.16, "Ga140": 0.16, "N95": 0.12}}], "included_correction_for_periodic_images_eV": 0.15}], "higher_forms_with_the_passivant": {"charge +1": {"r²SCAN": [{"eV_higher": 0.03, "net_spin_moment_mu_B": 0, "new_bonds_angstrom": {"Ga107–S286": 2.28, "Ga137–S286": 2.24, "Ga140–S286": 2.28, "Al143–S286": 2.25, "O181–Al213": 1.83}, "broken_bonds_angstrom": {"O155–Al213": 2.77, "O181–Al209": 2.64}}]}}, "charges_tried_and_not_held_with_the_passivant": {"HSE06": {"0": "an electron lay in the stack's own empty states, wholly or in part"}, "r²SCAN": {"0": "an electron lay in the stack's own empty states, wholly or in part"}}, "run_times": ["r²SCAN relaxation in our DFT code, 45 runs (284 to 285 atoms): 55 to 1,274 s each on 16 vCPUs (AMD EPYC, Intel Xeon).", "search of the defect's forms with the learned potential PET-MAD, 4 runs (284 to 285 atoms): 172 to 364 s each on 16 vCPUs (Intel Xeon).", "r²SCAN single point with a search for lower states in our DFT code, 8 runs (284 to 285 atoms): 111 to 306 s each on 16 vCPUs (AMD EPYC, Intel Xeon).", "r²SCAN rough single points on the proposed forms in our DFT code, 5 runs (284 to 285 atoms): 102 to 156 s each on 16 vCPUs (AMD EPYC, AMD EPYC 9755, Intel Xeon).", "relaxations with a learned potential, and not DFT, 16 runs (284 to 285 atoms): 8 to 21 s each on one shared H100.", "HSE06 relaxation in our DFT code (285 atoms): 322 s on 16 vCPUs (AMD EPYC).", "HSE06 single point with a search for lower states in our DFT code, 8 runs (284 to 285 atoms): 33 to 64 s each on one H200.", "HSE06 relaxation in our DFT code, 7 runs (284 atoms): 13 to 27 s each on one H200.", "r²SCAN relaxation in our DFT code, 10 runs (284 to 285 atoms): 10 to 30 s each on one H100.", "r²SCAN single point with a search for lower states in our DFT code, 3 runs (284 to 285 atoms): 13 to 21 s each on one H100.", "HSE06 relaxation in our DFT code, 7 runs (284 to 285 atoms): 18 to 41 s each on one H100.", "HSE06 single point with a search for lower states in our DFT code, 4 runs (284 to 285 atoms): 37 to 74 s each on one H100.", "HISS single point with a search for lower states in our DFT code, 3 runs (284 to 285 atoms): 52 to 76 s each on one H100.", "HISS single point with a search for lower states in our DFT code, 7 runs (284 to 285 atoms): 48 to 80 s each on one H200.", "TASK single point with a search for lower states in our DFT code, 3 runs (284 to 285 atoms): 13 to 15 s each on one H100.", "TASK single point with a search for lower states in our DFT code, 7 runs (284 to 285 atoms): 141 to 351 s each on 16 vCPUs (AMD EPYC, Intel Xeon)."]}